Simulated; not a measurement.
{"formula": "TlGeF3", "space_group": "P2_1/m", "property": "effective masses", "method": {"name": "r²SCAN+rVV10 without spin–orbit coupling or phonons, as the bare bands' conductivity masses, averaged over each edge's carriers at 300 K", "program": "The DFT code and BoltzTraP2 26.3.1", "known_error": "In our tests against HSE06 with spin–orbit coupling, r²SCAN's mean masses were 8% off for the electrons of 12 semiconductors and 13% off for the holes of nine, which were mostly too light."}, "notes": ["The layers lie in the ab plane.", "A carrier's mass is the harmonic mean over directions.", "The distance to the next band is the least at one k-point, among the states within 0.1 eV of the edge.", "Spin–orbit coupling on its heavy atoms can change the masses markedly.", "Coordinates of k are in the reciprocal axes of the conventional cell.", "The remaining notes are on the crystal's structure and ground state.", "Without spin–orbit coupling, the gap in r²SCAN+rVV10 of a halide of Tl or Pb is typically about 10% too narrow."], "values": {"electron_mass_mₑ": 0.96, "electron_masses_by_direction_mₑ": {"along b": 0.51, "at 14° from the normal to the ab plane": 1.2, "at 14° from a": 2.9}, "electron_mass_within_layers_mₑ": 0.86, "electron_density_of_states_mass_mₑ": 1.3, "effective_density_of_conduction_states_at_300_K_per_cm3": 3.8e+19, "conduction_bottom_at": "Γ", "distance_to_the_next_conduction_band_eV": 0.46, "hole_mass_mₑ": 1.3, "hole_masses_by_direction_mₑ": {"along b": 0.8, "at 19° from [10−1]": 1.3, "at 4° from [101]": 2.5}, "hole_mass_within_layers_mₑ": 1.0, "hole_density_of_states_mass_mₑ": 1.4, "effective_density_of_valence_states_at_300_K_per_cm3": 4e+19, "valence_top_at": "zone-boundary point k = (0.5, 0, 0)", "distance_to_the_next_valence_band_eV": 0.79}, "structure": {"cell": {"a": 4.748, "b": 5.782, "c": 7.025, "beta": 105.87}, "sites": [["Tl", "2e", 0.1557, 0.25, 0.2983], ["Ge", "2e", 0.4365, 0.25, 0.8537], ["F", "2e", 0.8064, 0.25, 0.8188], ["F", "4f", 0.3163, 0.0258, 0.6623]], "relaxed_in": "r²SCAN+rVV10", "starting_structure": "a calculated one from the Alexandria database"}, "ground_state": {"method": "r²SCAN+rVV10", "program": "dft", "energy_above_hull_meV_per_atom": 75, "magnetic_order": "none"}, "run_times": {"this_property": ["r²SCAN+rVV10 single point with band energies, 5 runs (10 atoms, 48 k-points): from 5 s (bands at 84 k-points) to 15 s (bands at 320 k-points) on 16 vCPUs, summing to 44 s.", "BoltzTraP2, band interpolation and Boltzmann transport (10 atoms, 3 bands, 589 irreducible k-points): 5 s on 4 vCPUs (Intel Xeon).", "Together these used 12 vCPU-minutes."]}}